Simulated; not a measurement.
{"material": "amorphous LuYO₃ on 4H-SiC", "family": "amorphous insulators on GaN and silicon carbide", "design": {"channel": "4H-SiC", "host": "Y", "guest": "Lu", "share": 0.5, "nitrogen": 0}, "what": "one periodic stack of amorphous LuYO₃ and 4H-SiC(0001), with two interfaces", "formula": "Lu18Y18C120H24O66Si120", "method": "Quenched from the melt with the learned potential PET-MAD, and partly relaxed in r²SCAN with the channel's inner planes held. The barriers use this stack's line-up, HSE06 edges for the channel, and dielectric-dependent PBE0 edges for the vibrating glass. The channel is two mirrored halves, whose backs are capped with hydrogen and face each other across a gap.", "check_against_measurements": {"summary": "Barriers for holes were compared with 18 photoemission values from three groups, mostly of simple oxides on GaN. A change of insulator within one group's values was 0.63 eV off, against 1.03 eV for predicting no change, but among the metal oxides alone it was hardly better than predicting no change. Barriers for electrons failed the same check (1.6 eV off, no better than no change), and oxynitrides, the interface's own dipole and the other properties are unchecked.", "properties": {"barrier for holes": {"bar": "missed, with an error in a change of 0.63 eV, where 0.5 was allowed and predicting no change gives 1.03", "least_change_taken_as_resolved": "0.65 eV"}}, "failed": {"barrier for electrons": "an error in a change of 1.63 eV, against a bar of 0.50 and 1.60 for predicting no change"}}, "known_limit": "Against 12 measured cases on GaN and SiC, ten of this method's conduction edges were within about 0.8 eV, as often high as low. MgO's was about 3 eV too low, and that of an oxide of Al and Ti 1.5 eV too high. So a change in the barrier for electrons between insulators was no better than predicting none.", "caveats": ["By our own rule, a cell is partly crystallised if its cations' strongest Bragg peak is over half a perfect crystal's. Glassy ones have 0.15 to 0.4 of it, and some lie between.", "The hybrid's gaps of these glasses can miss those of real films by about 2 eV either way. Silica's is 9.9 eV against a measured 8.9 (Afanas'ev and Stesmans, 2000), and MgO's barriers on GaN are 2.3 eV for holes and 0.1 for electrons, against a measured 1.2 and 2.8 (Supardan and colleagues, 2019)."], "quench_ps": 13.8, "partly_crystallised": false, "strongest_bragg_peak_of_the_cations": 0.374, "barriers_ev": {"electrons": 0.056, "holes": 2.475}, "r2scan_gap_at_one_k_point_ev": 2.276, "largest_force_left_ev_angstrom": 0.074, "structure_from_learned_potential": {"lattice_angstrom": [[9.228, 5.328, 0.0], [-9.228, 5.328, 0.0], [0.0, 0.0, 44.986]], "sites_fractional": [["Si", 0.0014, 0.5019, 0.6115], ["Si", 0.1674, 0.836, 0.6104], ["Si", 0.0017, 0.0038, 0.6079], ["Si", 0.1649, 0.334, 0.6113], ["Si", 0.3337, 0.6694, 0.6103], ["Si", 0.3402, 0.168, 0.6089], ["Si", 0.4992, 0.4995, 0.6087], ["Si", 0.6705, 0.8382, 0.6094], ["Si", 0.4988, 0.9982, 0.6092], ["Si", 0.6692, 0.3357, 0.6068], ["Si", 0.8339, 0.6678, 0.6085], ["Si", 0.8301, 0.1679, 0.6091], ["C", 0.1676, 0.6689, 0.5964], ["C", 0.3335, 0.999, 0.5952], ["C", 0.1713, 0.1704, 0.5958], ["C", 0.3319, 0.501, 0.5965], ["C", 0.5014, 0.8333, 0.5956], ["C", 0.5019, 0.336, 0.5944], ["C", 0.6664, 0.6686, 0.5955], ["C", 0.834, 0.0026, 0.5948], ["C", 0.6641, 0.1657, 0.5946], ["C", 0.8368, 0.5027, 0.5949], ["C", 0.0013, 0.835, 0.5955], ["C", 0.9997, 0.3344, 0.5964], ["Si", 0.1667, 0.667, 0.5539], ["Si", 0.333, 0.9994, 0.5533], ["Si", 0.1676, 0.1678, 0.5536], ["Si", 0.3325, 0.5, 0.5538], ["Si", 0.5001, 0.8331, 0.5534], ["Si", 0.5, 0.3338, 0.5527], ["Si", 0.6664, 0.6671, 0.5532], ["Si", 0.8332, 0.0004, 0.5531], ["Si", 0.6661, 0.1661, 0.5529], ["Si", 0.8346, 0.5006, 0.5531], ["Si", 0.0006, 0.8335, 0.5533], ["Si", 0.0001, 0.3337, 0.5539], ["C", 0.1667, 0.5, 0.5393], ["C", 0.3333, 0.8333, 0.5393], ["C", 0.1667, 1.0, 0.5393], ["C", 0.3333, 0.3333, 0.5393], ["C", 0.5, 0.6667, 0.5393], ["C", 0.5, 0.1667, 0.5393], ["C", 0.6667, 0.5, 0.5393], ["C", 0.8333, 0.8333, 0.5393], ["C", 0.6667, 1.0, 0.5393], ["C", 0.8333, 0.3333, 0.5393], ["C", 0.0, 0.6667, 0.5393], ["C", 0.0, 0.1667, 0.5393], ["Si", 0.1667, 0.5, 0.4972], ["Si", 0.3333, 0.8333, 0.4972], ["Si", 0.1667, 1.0, 0.4972], ["Si", 0.3333, 0.3333, 0.4972], ["Si", 0.5, 0.6667, 0.4972], ["Si", 0.5, 0.1667, 0.4972], ["Si", 0.6667, 0.5, 0.4972], ["Si", 0.8333, 0.8333, 0.4972], ["Si", 0.6667, 1.0, 0.4972], ["Si", 0.8333, 0.3333, 0.4972], ["Si", 0.0, 0.6667, 0.4972], ["Si", 0.0, 0.1667, 0.4972], ["C", 0.1667, 0.6667, 0.4832], ["C", 0.3333, 0.0, 0.4832], ["C", 0.1667, 0.1667, 0.4832], ["C", 0.3333, 0.5, 0.4832], ["C", 0.5, 0.8333, 0.4832], ["C", 0.5, 0.3333, 0.4832], ["C", 0.6667, 0.6667, 0.4832], ["C", 0.8333, 0.0, 0.4832], ["C", 0.6667, 0.1667, 0.4832], ["C", 0.8333, 0.5, 0.4832], ["C", 0.0, 0.8333, 0.4832], ["C", 0.0, 0.3333, 0.4832], ["Si", 0.1667, 0.6667, 0.4413], ["Si", 0.3333, 0.0, 0.4413], ["Si", 0.1667, 0.1667, 0.4413], ["Si", 0.3333, 0.5, 0.4413], ["Si", 0.5, 0.8333, 0.4413], ["Si", 0.5, 0.3333, 0.4413], ["Si", 0.6667, 0.6667, 0.4413], ["Si", 0.8333, 0.0, 0.4413], ["Si", 0.6667, 0.1667, 0.4413], ["Si", 0.8333, 0.5, 0.4413], ["Si", 0.0, 0.8333, 0.4413], ["Si", 0.0, 0.3333, 0.4413], ["C", 1.0, 0.5, 0.4274], ["C", 0.1667, 0.8333, 0.4274], ["C", 0.0, 0.0, 0.4274], ["C", 0.1667, 0.3333, 0.4274], ["C", 0.3333, 0.6667, 0.4274], ["C", 0.3333, 0.1667, 0.4274], ["C", 0.5, 0.5, 0.4274], ["C", 0.6667, 0.8333, 0.4274], ["C", 0.5, 1.0, 0.4274], ["C", 0.6667, 0.3333, 0.4274], ["C", 0.8333, 0.6667, 0.4274], ["C", 0.8333, 0.1667, 0.4274], ["Si", 1.0, 0.5, 0.3853], ["Si", 0.1667, 0.8333, 0.3853], ["Si", 0.0, 0.0, 0.3853], ["Si", 0.1667, 0.3333, 0.3853], ["Si", 0.3333, 0.6667, 0.3853], ["Si", 0.3333, 0.1667, 0.3853], ["Si", 0.5, 0.5, 0.3853], ["Si", 0.6667, 0.8333, 0.3853], ["Si", 0.5, 1.0, 0.3853], ["Si", 0.6667, 0.3333, 0.3853], ["Si", 0.8333, 0.6667, 0.3853], ["Si", 0.8333, 0.1667, 0.3853], ["C", 0.1667, 0.6667, 0.3713], ["C", 0.3333, 0.0, 0.3713], ["C", 0.1667, 0.1667, 0.3713], ["C", 0.3333, 0.5, 0.3713], ["C", 0.5, 0.8333, 0.3713], ["C", 0.5, 0.3333, 0.3713], ["C", 0.6667, 0.6667, 0.3713], ["C", 0.8333, 0.0, 0.3713], ["C", 0.6667, 0.1667, 0.3713], ["C", 0.8333, 0.5, 0.3713], ["C", 0.0, 0.8333, 0.3713], ["C", 0.0, 0.3333, 0.3713], ["H", 0.1667, 0.6667, 0.3475], ["H", 0.3333, 0.0, 0.3475], ["H", 0.1667, 0.1667, 0.3475], ["H", 0.3333, 0.5, 0.3475], ["H", 0.5, 0.8333, 0.3475], ["H", 0.5, 0.3333, 0.3475], ["H", 0.6667, 0.6667, 0.3475], ["H", 0.8333, 0.0, 0.3475], ["H", 0.6667, 0.1667, 0.3475], ["H", 0.8333, 0.5, 0.3475], ["H", 0.0, 0.8333, 0.3475], ["H", 0.0, 0.3333, 0.3475], ["Si", 0.9985, 0.5011, 0.9989], ["Si", 0.1692, 0.8361, 0.9992], ["Si", 0.0005, 0.0022, 1.0], ["Si", 0.1653, 0.3348, 0.9992], ["Si", 0.3314, 0.6677, 0.0002], ["Si", 0.3294, 0.1685, 0.0001], ["Si", 0.4968, 0.5019, 0.9983], ["Si", 0.6635, 0.8344, 0.9996], ["Si", 0.4998, 0.0015, 0.0], ["Si", 0.6632, 0.3365, 0.0], ["Si", 0.8322, 0.6683, 0.9997], ["Si", 0.8327, 0.1719, 0.0002], ["C", 0.1644, 0.6673, 0.0136], ["C", 0.3338, 0.0031, 0.0138], ["C", 0.1644, 0.1685, 0.0141], ["C", 0.3317, 0.5008, 0.0135], ["C", 0.4985, 0.8345, 0.0141], ["C", 0.4972, 0.3356, 0.0135], ["C", 0.6651, 0.6679, 0.0131], ["C", 0.8322, 0.0022, 0.0131], ["C", 0.6654, 0.17, 0.0137], ["C", 0.832, 0.5015, 0.0133], ["C", 0.9997, 0.8346, 0.0133], ["C", 0.9999, 0.3361, 0.0137], ["Si", 0.1661, 0.6666, 0.0557], ["Si", 0.3334, 0.0005, 0.0558], ["Si", 0.1662, 0.1671, 0.056], ["Si", 0.3331, 0.4999, 0.0556], ["Si", 0.4997, 0.8334, 0.056], ["Si", 0.4995, 0.3338, 0.0557], ["Si", 0.6662, 0.6667, 0.0555], ["Si", 0.8332, 0.0003, 0.0556], ["Si", 0.6664, 0.1673, 0.0559], ["Si", 0.8333, 0.5003, 0.0557], ["Si", 0.9999, 0.8334, 0.0557], ["Si", 0.0003, 0.334, 0.0558], ["C", 0.1667, 0.5, 0.0698], ["C", 0.3333, 0.8333, 0.0698], ["C", 0.1667, 1.0, 0.0698], ["C", 0.3333, 0.3333, 0.0698], ["C", 0.5, 0.6667, 0.0698], ["C", 0.5, 0.1667, 0.0698], ["C", 0.6667, 0.5, 0.0698], ["C", 0.8333, 0.8333, 0.0698], ["C", 0.6667, 1.0, 0.0698], ["C", 0.8333, 0.3333, 0.0698], ["C", 0.0, 0.6667, 0.0698], ["C", 0.0, 0.1667, 0.0698], ["Si", 0.1667, 0.5, 0.1119], ["Si", 0.3333, 0.8333, 0.1119], ["Si", 0.1667, 1.0, 0.1119], ["Si", 0.3333, 0.3333, 0.1119], ["Si", 0.5, 0.6667, 0.1119], ["Si", 0.5, 0.1667, 0.1119], ["Si", 0.6667, 0.5, 0.1119], ["Si", 0.8333, 0.8333, 0.1119], ["Si", 0.6667, 1.0, 0.1119], ["Si", 0.8333, 0.3333, 0.1119], ["Si", 0.0, 0.6667, 0.1119], ["Si", 0.0, 0.1667, 0.1119], ["C", 0.1667, 0.6667, 0.126], ["C", 0.3333, 0.0, 0.126], ["C", 0.1667, 0.1667, 0.126], ["C", 0.3333, 0.5, 0.126], ["C", 0.5, 0.8333, 0.126], ["C", 0.5, 0.3333, 0.126], ["C", 0.6667, 0.6667, 0.126], ["C", 0.8333, 0.0, 0.126], ["C", 0.6667, 0.1667, 0.126], ["C", 0.8333, 0.5, 0.126], ["C", 0.0, 0.8333, 0.126], ["C", 0.0, 0.3333, 0.126], ["Si", 0.1667, 0.6667, 0.1679], ["Si", 0.3333, 0.0, 0.1679], ["Si", 0.1667, 0.1667, 0.1679], ["Si", 0.3333, 0.5, 0.1679], ["Si", 0.5, 0.8333, 0.1679], ["Si", 0.5, 0.3333, 0.1679], ["Si", 0.6667, 0.6667, 0.1679], ["Si", 0.8333, 0.0, 0.1679], ["Si", 0.6667, 0.1667, 0.1679], ["Si", 0.8333, 0.5, 0.1679], ["Si", 0.0, 0.8333, 0.1679], ["Si", 0.0, 0.3333, 0.1679], ["C", 1.0, 0.5, 0.1818], ["C", 0.1667, 0.8333, 0.1818], ["C", 0.0, 0.0, 0.1818], ["C", 0.1667, 0.3333, 0.1818], ["C", 0.3333, 0.6667, 0.1818], ["C", 0.3333, 0.1667, 0.1818], ["C", 0.5, 0.5, 0.1818], ["C", 0.6667, 0.8333, 0.1818], ["C", 0.5, 1.0, 0.1818], ["C", 0.6667, 0.3333, 0.1818], ["C", 0.8333, 0.6667, 0.1818], ["C", 0.8333, 0.1667, 0.1818], ["Si", 1.0, 0.5, 0.2239], ["Si", 0.1667, 0.8333, 0.2239], ["Si", 0.0, 0.0, 0.2239], ["Si", 0.1667, 0.3333, 0.2239], ["Si", 0.3333, 0.6667, 0.2239], ["Si", 0.3333, 0.1667, 0.2239], ["Si", 0.5, 0.5, 0.2239], ["Si", 0.6667, 0.8333, 0.2239], ["Si", 0.5, 1.0, 0.2239], ["Si", 0.6667, 0.3333, 0.2239], ["Si", 0.8333, 0.6667, 0.2239], ["Si", 0.8333, 0.1667, 0.2239], ["C", 0.1667, 0.6667, 0.2379], ["C", 0.3333, 0.0, 0.2379], ["C", 0.1667, 0.1667, 0.2379], ["C", 0.3333, 0.5, 0.2379], ["C", 0.5, 0.8333, 0.2379], ["C", 0.5, 0.3333, 0.2379], ["C", 0.6667, 0.6667, 0.2379], ["C", 0.8333, 0.0, 0.2379], ["C", 0.6667, 0.1667, 0.2379], ["C", 0.8333, 0.5, 0.2379], ["C", 0.0, 0.8333, 0.2379], ["C", 0.0, 0.3333, 0.2379], ["H", 0.1667, 0.6667, 0.2617], ["H", 0.3333, 0.0, 0.2617], ["H", 0.1667, 0.1667, 0.2617], ["H", 0.3333, 0.5, 0.2617], ["H", 0.5, 0.8333, 0.2617], ["H", 0.5, 0.3333, 0.2617], ["H", 0.6667, 0.6667, 0.2617], ["H", 0.8333, 0.0, 0.2617], ["H", 0.6667, 0.1667, 0.2617], ["H", 0.8333, 0.5, 0.2617], ["H", 0.0, 0.8333, 0.2617], ["H", 0.0, 0.3333, 0.2617], ["O", 0.8315, 0.1805, 0.9636], ["Y", 0.2067, 0.1811, 0.6721], ["O", 0.8922, 0.7656, 0.742], ["O", 0.3454, 0.6588, 0.9026], ["O", 0.5016, 0.4992, 0.6458], ["O", 0.4295, 0.6585, 0.8123], ["Lu", 0.4695, 0.3111, 0.8647], ["Lu", 0.7384, 0.5261, 0.74], ["O", 0.492, 0.9882, 0.6457], ["O", 0.6213, 0.3532, 0.9054], ["O", 0.4567, 0.0179, 0.7074], ["O", 0.216, 0.6986, 0.7803], ["O", 0.2589, 0.3847, 0.7827], ["O", 0.6673, 0.8663, 0.9021], ["O", 0.0323, 0.9929, 0.696], ["Y", 0.471, 0.1519, 0.9342], ["O", 0.4432, 0.6905, 0.7145], ["Y", 0.014, 0.8188, 0.9329], ["O", 0.67, 0.6555, 0.7004], ["Lu", 0.0168, 0.9985, 0.7429], ["O", 0.4996, 0.5044, 0.962], ["Lu", 0.8152, 0.0475, 0.8097], ["O", 0.5888, 0.2041, 0.7659], ["O", 0.0018, 0.0104, 0.644], ["O", 0.9768, 0.4658, 0.8985], ["O", 0.1488, 0.3321, 0.9012], ["O", 0.6581, 0.8383, 0.9631], ["Lu", 0.0854, 0.7392, 0.7523], ["O", 0.3855, 0.4409, 0.8516], ["O", 0.8317, 0.6654, 0.9625], ["O", 0.1691, 0.8405, 0.6475], ["Y", 0.0902, 0.4562, 0.7846], ["Lu", 0.5144, 0.671, 0.6717], ["O", 0.3208, 0.171, 0.9636], ["O", 0.0184, 0.8403, 0.845], ["Y", 0.9687, 0.626, 0.8687], ["O", 0.6309, 0.9299, 0.7734], ["Lu", 0.3259, 0.835, 0.6784], ["O", 0.8104, 0.1594, 0.6452], ["O", 0.9931, 0.4925, 0.9622], ["O", 0.7487, 0.1826, 0.8381], ["Lu", 0.6255, 0.9982, 0.8703], ["Y", 0.8179, 0.3327, 0.9309], ["O", 0.56, 0.551, 0.7599], ["Y", 0.4243, 0.8419, 0.7994], ["Lu", 0.6675, 0.4869, 0.673], ["O", 0.8229, 0.677, 0.8968], ["Lu", 0.4103, 0.1489, 0.7359], ["O", 0.8597, 0.5447, 0.7], ["O", 0.8734, 0.2417, 0.7807], ["O", 0.0819, 0.4918, 0.8385], ["O", 0.9867, 0.1032, 0.8449], ["Y", 0.1724, 0.5081, 0.9312], ["O", 0.3303, 0.6679, 0.964], ["Lu", 0.4799, 0.8238, 0.9327], ["O", 0.1405, 0.7326, 0.7063], ["Y", 0.9804, 0.2876, 0.8685], ["O", 0.6769, 0.8464, 0.6469], ["Y", 0.0007, 0.4539, 0.6941], ["Y", 0.9838, 0.7752, 0.6808], ["O", 0.3376, 0.1177, 0.8396], ["O", 0.1642, 0.3342, 0.9627], ["O", 0.9908, 0.9931, 0.9074], ["O", 0.9665, 0.0152, 0.7864], ["O", 0.8193, 0.2252, 0.702], ["O", 0.3592, 0.1702, 0.645], ["O", 0.671, 0.3376, 0.643], ["Lu", 0.7323, 0.1273, 0.7453], ["O", 0.8898, 0.5166, 0.7712], ["O", 0.2011, 0.9759, 0.7574], ["O", 0.8027, 0.16, 0.9013], ["O", 0.6582, 0.3418, 0.9629], ["O", 0.1212, 0.4516, 0.7341], ["Y", 0.8488, 0.0259, 0.6763], ["O", 0.0044, 0.0044, 0.9631], ["Lu", 0.8521, 0.8723, 0.8704], ["Y", 0.3198, 0.6041, 0.8564], ["O", 0.3436, 0.681, 0.6474], ["O", 0.3978, 0.8612, 0.8472], ["O", 0.5043, 0.002, 0.9635], ["O", 0.1638, 0.33, 0.6479], ["O", 0.2813, 0.2478, 0.7187], ["Y", 0.1227, 0.0415, 0.8198], ["O", 0.7985, 0.9789, 0.7241], ["O", 0.3183, 0.1473, 0.9007], ["O", 0.8291, 0.6656, 0.6448], ["O", 0.6122, 0.4133, 0.8261], ["Y", 0.8255, 0.011, 0.9349], ["O", 0.5833, 0.3265, 0.7078], ["O", 0.1755, 0.8411, 0.9633], ["O", 0.4689, 0.9905, 0.9028], ["Lu", 0.4645, 0.4869, 0.8059], ["Y", 0.729, 0.3246, 0.8031], ["Lu", 0.6444, 0.7703, 0.7407], ["O", 0.6978, 0.8859, 0.8416], ["Lu", 0.1764, 0.1869, 0.9289], ["O", 0.1272, 0.7769, 0.8968], ["Y", 0.3239, 0.4539, 0.7373], ["Lu", 0.2915, 0.9533, 0.8737], ["O", 0.0062, 0.5063, 0.6473], ["Y", 0.6238, 0.1721, 0.6756], ["Lu", 0.6605, 0.5388, 0.932]]}, "structure_after_r2scan": {"lattice_angstrom": [[9.228, 5.328, 0.0], [-9.228, 5.328, 0.0], [0.0, 0.0, 44.986]], "sites_fractional": [["Si", 0.001, 0.4999, 0.6115], ["Si", 0.1646, 0.8349, 0.6101], ["Si", 0.0008, 0.0026, 0.6079], ["Si", 0.1649, 0.3325, 0.6122], ["Si", 0.3334, 0.6687, 0.6102], ["Si", 0.3393, 0.1661, 0.6089], ["Si", 0.4993, 0.498, 0.609], ["Si", 0.6685, 0.8359, 0.6087], ["Si", 0.4984, 0.9976, 0.6085], ["Si", 0.6692, 0.3343, 0.607], ["Si", 0.8343, 0.6651, 0.6085], ["Si", 0.8304, 0.1647, 0.61], ["C", 0.1669, 0.6679, 0.5966], ["C", 0.3323, 0.9977, 0.595], ["C", 0.1708, 0.1694, 0.596], ["C", 0.3318, 0.5, 0.5971], ["C", 0.5002, 0.8321, 0.5953], ["C", 0.5017, 0.3346, 0.5947], ["C", 0.6662, 0.6665, 0.5957], ["C", 0.8332, 0.0009, 0.5948], ["C", 0.6653, 0.165, 0.595], ["C", 0.8364, 0.5004, 0.5948], ["C", 0.9996, 0.834, 0.5953], ["C", 0.9995, 0.3322, 0.5969], ["Si", 0.1667, 0.6668, 0.554], ["Si", 0.3327, 0.9992, 0.5532], ["Si", 0.1676, 0.1677, 0.5537], ["Si", 0.3325, 0.4997, 0.554], ["Si", 0.4997, 0.8328, 0.5533], ["Si", 0.5, 0.3336, 0.5529], ["Si", 0.6664, 0.6666, 0.5534], ["Si", 0.8331, 0.0002, 0.5531], ["Si", 0.6666, 0.1661, 0.5531], ["Si", 0.8345, 0.5001, 0.5532], ["Si", 0.0002, 0.8333, 0.5533], ["Si", 0.9999, 0.333, 0.5542], ["C", 0.1667, 0.5, 0.5393], ["C", 0.3333, 0.8333, 0.5393], ["C", 0.1667, 1.0, 0.5393], ["C", 0.3333, 0.3333, 0.5393], ["C", 0.5, 0.6667, 0.5393], ["C", 0.5, 0.1667, 0.5393], ["C", 0.6667, 0.5, 0.5393], ["C", 0.8333, 0.8333, 0.5393], ["C", 0.6667, 1.0, 0.5393], ["C", 0.8333, 0.3333, 0.5393], ["C", 0.0, 0.6667, 0.5393], ["C", 0.0, 0.1667, 0.5393], ["Si", 0.1667, 0.5, 0.4972], ["Si", 0.3333, 0.8333, 0.4972], ["Si", 0.1667, 1.0, 0.4972], ["Si", 0.3333, 0.3333, 0.4972], ["Si", 0.5, 0.6667, 0.4972], ["Si", 0.5, 0.1667, 0.4972], ["Si", 0.6667, 0.5, 0.4972], ["Si", 0.8333, 0.8333, 0.4972], ["Si", 0.6667, 1.0, 0.4972], ["Si", 0.8333, 0.3333, 0.4972], ["Si", 0.0, 0.6667, 0.4972], ["Si", 0.0, 0.1667, 0.4972], ["C", 0.1667, 0.6667, 0.4832], ["C", 0.3333, 0.0, 0.4832], ["C", 0.1667, 0.1667, 0.4832], ["C", 0.3333, 0.5, 0.4832], ["C", 0.5, 0.8333, 0.4832], ["C", 0.5, 0.3333, 0.4832], ["C", 0.6667, 0.6667, 0.4832], ["C", 0.8333, 0.0, 0.4832], ["C", 0.6667, 0.1667, 0.4832], ["C", 0.8333, 0.5, 0.4832], ["C", 0.0, 0.8333, 0.4832], ["C", 0.0, 0.3333, 0.4832], ["Si", 0.1667, 0.6667, 0.4413], ["Si", 0.3333, 0.0, 0.4413], ["Si", 0.1667, 0.1667, 0.4413], ["Si", 0.3333, 0.5, 0.4413], ["Si", 0.5, 0.8333, 0.4413], ["Si", 0.5, 0.3333, 0.4413], ["Si", 0.6667, 0.6667, 0.4413], ["Si", 0.8333, 0.0, 0.4413], ["Si", 0.6667, 0.1667, 0.4413], ["Si", 0.8333, 0.5, 0.4413], ["Si", 0.0, 0.8333, 0.4413], ["Si", 0.0, 0.3333, 0.4413], ["C", 1.0, 0.5, 0.4274], ["C", 0.1667, 0.8333, 0.4274], ["C", 0.0, 0.0, 0.4274], ["C", 0.1667, 0.3333, 0.4274], ["C", 0.3333, 0.6667, 0.4274], ["C", 0.3333, 0.1667, 0.4274], ["C", 0.5, 0.5, 0.4274], ["C", 0.6667, 0.8333, 0.4274], ["C", 0.5, 1.0, 0.4274], ["C", 0.6667, 0.3333, 0.4274], ["C", 0.8333, 0.6667, 0.4274], ["C", 0.8333, 0.1667, 0.4274], ["Si", 1.0, 0.5, 0.3853], ["Si", 0.1667, 0.8333, 0.3853], ["Si", 0.0, 0.0, 0.3853], ["Si", 0.1667, 0.3333, 0.3853], ["Si", 0.3333, 0.6667, 0.3853], ["Si", 0.3333, 0.1667, 0.3853], ["Si", 0.5, 0.5, 0.3853], ["Si", 0.6667, 0.8333, 0.3853], ["Si", 0.5, 1.0, 0.3853], ["Si", 0.6667, 0.3333, 0.3853], ["Si", 0.8333, 0.6667, 0.3853], ["Si", 0.8333, 0.1667, 0.3853], ["C", 0.1667, 0.6667, 0.3713], ["C", 0.3333, 0.0, 0.3713], ["C", 0.1667, 0.1667, 0.3713], ["C", 0.3333, 0.5, 0.3713], ["C", 0.5, 0.8333, 0.3713], ["C", 0.5, 0.3333, 0.3713], ["C", 0.6667, 0.6667, 0.3713], ["C", 0.8333, 0.0, 0.3713], ["C", 0.6667, 0.1667, 0.3713], ["C", 0.8333, 0.5, 0.3713], ["C", 0.0, 0.8333, 0.3713], ["C", 0.0, 0.3333, 0.3713], ["H", 0.1667, 0.6667, 0.3475], ["H", 0.3333, 0.0, 0.3475], ["H", 0.1667, 0.1667, 0.3475], ["H", 0.3333, 0.5, 0.3475], ["H", 0.5, 0.8333, 0.3475], ["H", 0.5, 0.3333, 0.3475], ["H", 0.6667, 0.6667, 0.3475], ["H", 0.8333, 0.0, 0.3475], ["H", 0.6667, 0.1667, 0.3475], ["H", 0.8333, 0.5, 0.3475], ["H", 0.0, 0.8333, 0.3475], ["H", 0.0, 0.3333, 0.3475], ["Si", 0.9984, 0.4985, 0.9987], ["Si", 0.1704, 0.8348, 0.9996], ["Si", 0.0018, 0.0001, 0.0002], ["Si", 0.1657, 0.3319, 0.9991], ["Si", 0.3306, 0.6647, 0.0003], ["Si", 0.3312, 0.167, 0.0002], ["Si", 0.4977, 0.5001, 0.9986], ["Si", 0.6638, 0.8315, 0.0002], ["Si", 0.5003, 0.9976, 0.0003], ["Si", 0.664, 0.3338, 0.0002], ["Si", 0.8327, 0.6662, 0.0001], ["Si", 0.8332, 0.1686, 0.0003], ["C", 0.1643, 0.6652, 0.0135], ["C", 0.3351, 0.0017, 0.0138], ["C", 0.1658, 0.1667, 0.014], ["C", 0.332, 0.4986, 0.0134], ["C", 0.4982, 0.8312, 0.0143], ["C", 0.4983, 0.334, 0.0135], ["C", 0.6658, 0.6659, 0.0134], ["C", 0.833, 0.9999, 0.0132], ["C", 0.6659, 0.1674, 0.0137], ["C", 0.8325, 0.4993, 0.0133], ["C", 0.0004, 0.8326, 0.0135], ["C", 0.0003, 0.3339, 0.0136], ["Si", 0.1659, 0.666, 0.0556], ["Si", 0.3337, 0.0003, 0.0558], ["Si", 0.1665, 0.1668, 0.0559], ["Si", 0.3331, 0.4994, 0.0556], ["Si", 0.4994, 0.8327, 0.056], ["Si", 0.4996, 0.3335, 0.0557], ["Si", 0.6662, 0.6663, 0.0556], ["Si", 0.8333, 1.0, 0.0557], ["Si", 0.6663, 0.1669, 0.0558], ["Si", 0.8334, 0.4998, 0.0557], ["Si", 1.0, 0.833, 0.0557], ["Si", 0.0004, 0.3337, 0.0556], ["C", 0.1667, 0.5, 0.0698], ["C", 0.3333, 0.8333, 0.0698], ["C", 0.1667, 1.0, 0.0698], ["C", 0.3333, 0.3333, 0.0698], ["C", 0.5, 0.6667, 0.0698], ["C", 0.5, 0.1667, 0.0698], ["C", 0.6667, 0.5, 0.0698], ["C", 0.8333, 0.8333, 0.0698], ["C", 0.6667, 1.0, 0.0698], ["C", 0.8333, 0.3333, 0.0698], ["C", 0.0, 0.6667, 0.0698], ["C", 0.0, 0.1667, 0.0698], ["Si", 0.1667, 0.5, 0.1119], ["Si", 0.3333, 0.8333, 0.1119], ["Si", 0.1667, 1.0, 0.1119], ["Si", 0.3333, 0.3333, 0.1119], ["Si", 0.5, 0.6667, 0.1119], ["Si", 0.5, 0.1667, 0.1119], ["Si", 0.6667, 0.5, 0.1119], ["Si", 0.8333, 0.8333, 0.1119], ["Si", 0.6667, 1.0, 0.1119], ["Si", 0.8333, 0.3333, 0.1119], ["Si", 0.0, 0.6667, 0.1119], ["Si", 0.0, 0.1667, 0.1119], ["C", 0.1667, 0.6667, 0.126], ["C", 0.3333, 0.0, 0.126], ["C", 0.1667, 0.1667, 0.126], ["C", 0.3333, 0.5, 0.126], ["C", 0.5, 0.8333, 0.126], ["C", 0.5, 0.3333, 0.126], ["C", 0.6667, 0.6667, 0.126], ["C", 0.8333, 0.0, 0.126], ["C", 0.6667, 0.1667, 0.126], ["C", 0.8333, 0.5, 0.126], ["C", 0.0, 0.8333, 0.126], ["C", 0.0, 0.3333, 0.126], ["Si", 0.1667, 0.6667, 0.1679], ["Si", 0.3333, 0.0, 0.1679], ["Si", 0.1667, 0.1667, 0.1679], ["Si", 0.3333, 0.5, 0.1679], ["Si", 0.5, 0.8333, 0.1679], ["Si", 0.5, 0.3333, 0.1679], ["Si", 0.6667, 0.6667, 0.1679], ["Si", 0.8333, 0.0, 0.1679], ["Si", 0.6667, 0.1667, 0.1679], ["Si", 0.8333, 0.5, 0.1679], ["Si", 0.0, 0.8333, 0.1679], ["Si", 0.0, 0.3333, 0.1679], ["C", 1.0, 0.5, 0.1818], ["C", 0.1667, 0.8333, 0.1818], ["C", 0.0, 0.0, 0.1818], ["C", 0.1667, 0.3333, 0.1818], ["C", 0.3333, 0.6667, 0.1818], ["C", 0.3333, 0.1667, 0.1818], ["C", 0.5, 0.5, 0.1818], ["C", 0.6667, 0.8333, 0.1818], ["C", 0.5, 1.0, 0.1818], ["C", 0.6667, 0.3333, 0.1818], ["C", 0.8333, 0.6667, 0.1818], ["C", 0.8333, 0.1667, 0.1818], ["Si", 1.0, 0.5, 0.2239], ["Si", 0.1667, 0.8333, 0.2239], ["Si", 0.0, 0.0, 0.2239], ["Si", 0.1667, 0.3333, 0.2239], ["Si", 0.3333, 0.6667, 0.2239], ["Si", 0.3333, 0.1667, 0.2239], ["Si", 0.5, 0.5, 0.2239], ["Si", 0.6667, 0.8333, 0.2239], ["Si", 0.5, 1.0, 0.2239], ["Si", 0.6667, 0.3333, 0.2239], ["Si", 0.8333, 0.6667, 0.2239], ["Si", 0.8333, 0.1667, 0.2239], ["C", 0.1667, 0.6667, 0.2379], ["C", 0.3333, 0.0, 0.2379], ["C", 0.1667, 0.1667, 0.2379], ["C", 0.3333, 0.5, 0.2379], ["C", 0.5, 0.8333, 0.2379], ["C", 0.5, 0.3333, 0.2379], ["C", 0.6667, 0.6667, 0.2379], ["C", 0.8333, 0.0, 0.2379], ["C", 0.6667, 0.1667, 0.2379], ["C", 0.8333, 0.5, 0.2379], ["C", 0.0, 0.8333, 0.2379], ["C", 0.0, 0.3333, 0.2379], ["H", 0.1667, 0.6667, 0.2617], ["H", 0.3333, 0.0, 0.2617], ["H", 0.1667, 0.1667, 0.2617], ["H", 0.3333, 0.5, 0.2617], ["H", 0.5, 0.8333, 0.2617], ["H", 0.5, 0.3333, 0.2617], ["H", 0.6667, 0.6667, 0.2617], ["H", 0.8333, 0.0, 0.2617], ["H", 0.6667, 0.1667, 0.2617], ["H", 0.8333, 0.5, 0.2617], ["H", 0.0, 0.8333, 0.2617], ["H", 0.0, 0.3333, 0.2617], ["O", 0.8316, 0.1726, 0.9637], ["Y", 0.2017, 0.168, 0.672], ["O", 0.9069, 0.7491, 0.741], ["O", 0.353, 0.6402, 0.903], ["O", 0.5024, 0.4967, 0.6465], ["O", 0.4325, 0.6267, 0.8136], ["Lu", 0.4789, 0.2861, 0.8652], ["Lu", 0.7371, 0.4626, 0.7428], ["O", 0.492, 0.9892, 0.6451], ["O", 0.6213, 0.3351, 0.9059], ["O", 0.4659, 0.0068, 0.7065], ["O", 0.2272, 0.6758, 0.7796], ["O", 0.2736, 0.359, 0.7832], ["O", 0.6741, 0.8506, 0.9026], ["O", 0.0351, 0.9731, 0.6955], ["Y", 0.4684, 0.1353, 0.9346], ["O", 0.4666, 0.6506, 0.7173], ["Y", 0.0165, 0.8079, 0.9336], ["O", 0.7165, 0.6977, 0.6934], ["Lu", 0.0458, 0.9978, 0.7427], ["O", 0.5021, 0.5024, 0.9621], ["Lu", 0.8221, 0.0214, 0.8093], ["O", 0.6209, 0.2269, 0.7626], ["O", 0.0014, 0.0122, 0.644], ["O", 0.9763, 0.4466, 0.8981], ["O", 0.153, 0.3226, 0.9008], ["O", 0.6586, 0.8329, 0.9636], ["Lu", 0.0949, 0.7198, 0.7518], ["O", 0.3935, 0.4128, 0.852], ["O", 0.8322, 0.6624, 0.9629], ["O", 0.1614, 0.8399, 0.6472], ["Y", 0.1024, 0.436, 0.7844], ["Lu", 0.5143, 0.6673, 0.6717], ["O", 0.3261, 0.1694, 0.9635], ["O", 0.0387, 0.8315, 0.8483], ["Y", 0.9715, 0.6109, 0.8702], ["O", 0.6399, 0.9151, 0.7746], ["Lu", 0.3189, 0.8367, 0.675], ["O", 0.8123, 0.1495, 0.6463], ["O", 0.9919, 0.4881, 0.9619], ["O", 0.7514, 0.1552, 0.8382], ["Lu", 0.6244, 0.973, 0.8701], ["Y", 0.8167, 0.3195, 0.9309], ["O", 0.5839, 0.5256, 0.7604], ["Y", 0.433, 0.8109, 0.8001], ["Lu", 0.6684, 0.4838, 0.6732], ["O", 0.8287, 0.6611, 0.8978], ["Lu", 0.4181, 0.1314, 0.7355], ["O", 0.853, 0.5142, 0.7012], ["O", 0.8852, 0.2199, 0.7817], ["O", 0.0851, 0.4624, 0.8378], ["O", 0.9891, 0.081, 0.846], ["Y", 0.1721, 0.4992, 0.9312], ["O", 0.327, 0.6616, 0.964], ["Lu", 0.4828, 0.8099, 0.933], ["O", 0.1425, 0.7092, 0.7054], ["Y", 0.9788, 0.2658, 0.8689], ["O", 0.6703, 0.8422, 0.6459], ["Y", 0.0122, 0.4406, 0.6927], ["Y", 0.9713, 0.751, 0.6836], ["O", 0.3502, 0.0953, 0.8395], ["O", 0.164, 0.3274, 0.9625], ["O", 0.9929, 0.982, 0.908], ["O", 0.9793, 0.9902, 0.7871], ["O", 0.822, 0.2146, 0.7033], ["O", 0.3564, 0.1659, 0.645], ["O", 0.6718, 0.3356, 0.6434], ["Lu", 0.7461, 0.1095, 0.7458], ["O", 0.9096, 0.495, 0.7732], ["O", 0.2185, 0.9552, 0.757], ["O", 0.8003, 0.1435, 0.9016], ["O", 0.6592, 0.3368, 0.9628], ["O", 0.1328, 0.427, 0.7332], ["Y", 0.8435, 0.9978, 0.6766], ["O", 0.0077, 0.0009, 0.9633], ["Lu", 0.857, 0.8567, 0.8716], ["Y", 0.321, 0.5712, 0.8577], ["O", 0.3443, 0.6813, 0.6478], ["O", 0.3987, 0.833, 0.8478], ["O", 0.5054, 0.9924, 0.9637], ["O", 0.1652, 0.327, 0.6491], ["O", 0.2651, 0.2066, 0.7216], ["Y", 0.1335, 0.0296, 0.8218], ["O", 0.8218, 0.9733, 0.7266], ["O", 0.315, 0.1243, 0.9007], ["O", 0.8332, 0.6563, 0.6446], ["O", 0.6292, 0.394, 0.8277], ["Y", 0.8274, 0.0012, 0.9356], ["O", 0.5689, 0.3169, 0.7069], ["O", 0.1796, 0.8427, 0.9637], ["O", 0.4711, 0.9735, 0.9029], ["Lu", 0.4785, 0.464, 0.8063], ["Y", 0.749, 0.3086, 0.805], ["Lu", 0.6845, 0.7478, 0.7391], ["O", 0.7014, 0.8606, 0.8416], ["Lu", 0.1784, 0.1764, 0.9291], ["O", 0.1316, 0.7533, 0.8994], ["Y", 0.3353, 0.4288, 0.7377], ["Lu", 0.2904, 0.9272, 0.8738], ["O", 0.0065, 0.5032, 0.6474], ["Y", 0.6345, 0.1677, 0.6747], ["Lu", 0.6617, 0.5233, 0.9336]]}, "definitions": "The barrier for holes is the channel's valence edge less the insulator's, and that for electrons is the insulator's conduction edge less the channel's. By our own rule, the glass's valence edge passes over one filled level for every 20 anions, which in oxides usually puts it 0.2 to 0.7 eV under the highest, and with nitrogen can put it further. Its conduction edge passes over up to as many empty levels that are spread over fewer than ten atoms.", "run_times": ["r²SCAN and HSE06 on the channel's crystal (8 atoms): 8 s on 16 vCPUs (Intel Xeon).", "melt, quench and vibrations of the glass with PET-MAD, 6 runs (100 atoms): 643 to 2,662 s each on 4 vCPUs (AMD EPYC, Intel Xeon).", "r²SCAN relaxation of the glass in the DFT code, 6 runs (100 atoms): 148 to 822 s each on 16 vCPUs (AMD EPYC, Intel Xeon).", "levels of the glass in the DFT code, once with HSE06 and twice with dielectric-dependent PBE0, 6 runs (100 atoms): 433 to 948 s each on 16 vCPUs (AMD EPYC, Intel Xeon).", "melt and quench of the insulator on the channel with PET-MAD, 10 runs (270 atoms): 954 to 1,884 s each on 16 vCPUs (AMD EPYC).", "r²SCAN relaxation of the stack in the DFT code, 10 runs (366 atoms): 256 to 1,182 s each on 16 vCPUs (AMD EPYC, Intel Xeon)."]}